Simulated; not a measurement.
{"material": "amorphous Sb₄₄S₅₆", "family": "selector and phase-change alloys", "design": {"base": "S", "second": "Sb", "second_percent": 44, "third": null, "third_percent": 0, "fourth": null, "fourth_percent": 0}, "nominal_atomic_percent": {"S": 56.0, "Sb": 44.0}, "method": "One cell of this glass, which learned potentials quenched from the melt and DFT then relaxed. One cell's values scatter about the glass's. The melts were cooled under a load, which was chosen to bring six trial glasses near their measured densities. So fast a quench leaves more disorder than a real glass has, and the composition may really crystallise or unmix. VASP then calculated the cells in r²SCAN+rVV10 at one k-point, without spin. A cell counts as relaxed if no force is over 0.15 eV/Å. A learned potential proposes how the ions follow a strain or a field, and directions in which it slides are pinned. That can leave one cell's modulus a fifth too high. The moduli are Voigt's averages, an upper bound. Neighbours are counted within 0.4 Å of the sum of their covalent radii but not across four-membered rings, and their means are over the atoms. The mean bond length averages each kind of bond's median. The formation energy is from the elements' crystals and molecules, whose runs had their own cutoff and k-meshes, with no correction. The electrons' responses are plain r²SCAN's. The spectrum is of independent electrons on a finer mesh, with the empty bands raised by HSE06's shift. Tauc's line is fitted where α is 100,000 to 400,000 per cm. The index is at 1550 nm, from that spectrum alone. The index leaves out the defects' absorption, below the Tauc gap or under 0.25 eV in r²SCAN. A nearly gapless cell's index can be a fifth from the others'.", "check_against_measurements": {"summary": "Against measurements on chalcogenide films and glasses, this method's mean error, and its root-mean-square error in a change, were: density 3% low and 4% (32 cases, and 1 with no value); Young's modulus 14% low and 20% (32 cases); index 7% high and 11% (18 cases); dielectric constant κ 4% high and 24% (8 cases, and 2 with no value); Tauc gap 22% low and 29% (27 cases). Over amorphous materials of all sorts, they were 1% high and 2% for 50 bond lengths, and 1% high and 13% for 53 coordination numbers. Between like materials the Tauc gap did no better than predicting no change. There were too few cases to judge dielectric constant κ. No formation energy or thermal conductivity was compared.", "properties": {"density": {"bar": "met", "least_change_taken_as_resolved": "10%"}, "Young's modulus": {"bar": "missed, with an error in a change of 20%, against a bar of 13% and 44% for predicting no change", "least_change_taken_as_resolved": "22%"}, "refractive index": {"bar": "missed, with an error in a change of 11%, against a bar of 3.5% and 22% for predicting no change", "least_change_taken_as_resolved": "13%"}, "mean bond length": {"bar": "missed, with an error in a change of 2.7% among films, against a bar of 2% and 22% for predicting no change", "least_change_taken_as_resolved": "4%"}, "mean coordination number": {"bar": "missed, with an error in a change of 13% (15% among films), against a bar of 10% and 69% for predicting no change", "least_change_taken_as_resolved": "17%"}}, "failed": {"Tauc gap, between like materials": "an error in a change of 29%, against a bar of 9% and 24% for predicting no change"}}, "atoms_in_the_cell": {"S": 56, "Sb": 44}, "density_g_per_cm3": 4.186, "youngs_modulus_gpa": 18.482, "mean_coordination": 2.46, "mean_bond_length_angstrom": 2.526, "formation_energy_ev_per_atom": -0.195, "static_dielectric_constant": 20.327, "refractive_index": 2.887, "tauc_gap_ev": 1.697, "bulk_modulus_gpa": 14.69, "shear_modulus_gpa": 7.162, "electronic_dielectric_constant": 8.113, "hse06_gap_between_levels_at_gamma_ev": 1.809, "failures": [], "structure_from_the_learned_potential": {"cubic_cell_side_angstrom": 14.146, "positions_angstrom": {"S": [[7.414, 9.402, 6.191], [11.602, 1.879, 9.825], [1.162, 5.242, 7.079], [5.982, 4.969, 12.821], [4.218, 2.337, 0.495], [11.02, 10.325, 11.722], [3.992, 5.003, 9.668], [13.655, 5.564, 12.733], [11.959, 5.879, 5.567], [1.669, 0.098, 1.571], [2.479, 11.159, 3.209], [8.511, 4.671, 1.489], [11.787, 6.189, 1.07], [6.281, 4.3, 5.036], [0.61, 8.155, 1.17], [11.079, 1.993, 6.513], [11.224, 12.344, 8.565], [6.472, 7.596, 0.874], [1.048, 2.827, 10.499], [11.575, 3.311, 3.154], [3.644, 2.046, 5.547], [8.931, 10.116, 0.712], [5.61, 13.971, 3.325], [1.617, 12.016, 13.665], [4.043, 12.548, 6.215], [12.703, 5.238, 9.357], [0.904, 8.146, 5.234], [0.286, 2.941, 0.415], [1.699, 0.028, 8.486], [12.288, 9.968, 1.976], [5.555, 10.834, 1.296], [10.334, 6.789, 11.948], [3.795, 12.023, 10.56], [6.496, 7.594, 9.557], [11.368, 9.413, 5.861], [2.915, 8.63, 9.423], [7.541, 11.203, 9.355], [9.104, 4.738, 7.589], [0.195, 11.586, 10.241], [13.568, 8.197, 10.547], [9.483, 7.867, 3.34], [0.05, 11.545, 6.567], [8.783, 3.843, 10.796], [4.578, 7.178, 6.69], [6.191, 2.287, 8.186], [3.799, 7.905, 3.025], [2.686, 6.994, 12.535], [8.052, 13.732, 6.945], [0.5, 5.05, 3.332], [7.375, 13.793, 0.345], [12.167, 0.039, 1.672], [4.719, 1.856, 11.169], [10.303, 1.835, 13.31], [11.475, 12.979, 4.856], [10.186, 8.707, 8.826], [0.25, 0.659, 4.831]], "Sb": [[3.287, 9.727, 1.383], [12.461, 10.285, 8.028], [6.086, 1.959, 5.698], [6.51, 13.617, 8.876], [0.562, 0.215, 10.673], [2.953, 13.6, 12.272], [3.876, 3.734, 12.591], [0.763, 6.151, 10.611], [3.297, 14.019, 4.377], [10.063, 11.803, 13.496], [2.17, 6.088, 4.942], [8.749, 4.701, 5.116], [13.555, 3.093, 8.646], [6.314, 7.744, 3.347], [3.448, 9.577, 11.606], [6.557, 10.573, 3.727], [6.103, 5.148, 1.129], [12.919, 13.787, 6.694], [7.948, 2.09, 12.486], [9.144, 8.832, 11.047], [2.028, 11.722, 8.459], [5.117, 9.08, 8.175], [2.154, 2.5, 1.932], [7.43, 12.264, 12.46], [3.935, 10.297, 5.021], [12.381, 7.839, 12.849], [9.049, 11.491, 7.423], [13.904, 0.532, 0.044], [3.749, 2.647, 9.025], [12.898, 7.644, 2.811], [10.057, 10.262, 2.926], [9.851, 2.073, 4.405], [8.64, 14.145, 10.696], [9.402, 7.97, 6.475], [1.421, 6.053, 0.214], [5.877, 5.639, 8.152], [13.569, 7.027, 7.018], [9.371, 6.946, 0.942], [5.05, 13.366, 1.034], [11.075, 3.526, 11.695], [0.721, 10.18, 12.229], [9.346, 2.432, 8.395], [13.48, 13.001, 3.389], [13.171, 3.801, 4.933]]}}, "structure_relaxed_by_dft": {"cubic_cell_side_angstrom": 14.157, "positions_angstrom": {"S": [[7.747, 9.464, 6.2], [11.808, 1.788, 10.335], [1.231, 5.09, 7.161], [6.089, 4.948, 12.955], [4.422, 2.253, 0.562], [11.012, 10.397, 11.665], [3.963, 5.135, 9.943], [13.608, 5.729, 12.792], [12.055, 5.894, 5.713], [1.345, 0.299, 0.819], [2.443, 11.081, 3.212], [8.614, 4.709, 1.59], [11.889, 6.214, 1.191], [6.346, 4.291, 4.893], [0.651, 8.177, 1.297], [11.111, 1.935, 6.637], [11.575, 12.661, 8.407], [6.602, 7.627, 0.994], [1.224, 2.996, 10.639], [11.618, 3.352, 3.268], [3.587, 2.193, 5.545], [8.97, 10.172, 0.728], [5.554, 0.005, 3.263], [1.92, 11.773, 13.763], [3.816, 12.608, 6.201], [12.747, 5.216, 9.502], [1.075, 8.028, 5.34], [13.268, 2.726, 13.708], [1.858, 0.023, 8.593], [12.333, 10.014, 2.031], [5.507, 10.87, 1.347], [10.314, 6.861, 11.938], [4.043, 11.902, 10.609], [6.526, 7.576, 9.75], [11.529, 9.535, 5.87], [3.01, 8.592, 9.356], [7.334, 11.115, 9.338], [9.014, 4.782, 7.512], [0.286, 11.52, 10.423], [13.497, 8.258, 10.52], [9.595, 7.947, 3.423], [0.251, 11.649, 6.35], [8.342, 3.855, 10.649], [4.927, 6.929, 6.709], [6.165, 2.219, 8.048], [3.896, 7.824, 3.118], [2.762, 6.95, 12.767], [7.651, 13.411, 6.703], [0.525, 4.976, 3.443], [7.32, 13.773, 0.256], [11.908, 14.141, 1.717], [4.567, 1.879, 11.096], [9.913, 1.709, 13.421], [11.628, 13.062, 4.797], [10.319, 8.955, 8.857], [0.292, 1.009, 4.428]], "Sb": [[3.27, 9.591, 1.451], [12.743, 10.565, 7.916], [6.036, 1.938, 5.524], [6.312, 13.479, 8.799], [0.7, 13.935, 10.778], [3.139, 13.43, 12.345], [3.958, 3.724, 12.707], [0.692, 6.182, 10.652], [2.954, 0.463, 3.881], [10.089, 11.833, 13.488], [2.265, 5.916, 5.022], [8.799, 4.607, 5.036], [13.498, 2.964, 8.965], [6.393, 7.898, 3.465], [3.704, 9.524, 11.501], [6.496, 10.802, 3.634], [6.199, 5.19, 1.246], [12.853, 14.072, 6.663], [7.71, 2.033, 12.262], [9.134, 8.859, 11.029], [2.232, 11.81, 8.001], [5.191, 8.921, 8.142], [2.226, 2.421, 1.756], [7.428, 12.231, 12.443], [3.916, 10.4, 5.061], [12.346, 8.031, 12.783], [8.899, 11.39, 7.453], [13.263, 0.32, 13.86], [3.318, 2.888, 9.187], [12.926, 7.703, 2.925], [10.103, 10.339, 2.957], [9.99, 1.94, 4.471], [8.541, 14.057, 10.531], [9.714, 7.989, 6.606], [1.371, 6.037, 0.302], [5.985, 5.51, 8.485], [13.753, 6.968, 7.113], [9.505, 6.973, 1.041], [5.004, 13.478, 1.026], [11.331, 3.312, 12.251], [0.986, 10.028, 12.294], [8.711, 2.583, 8.577], [13.57, 13.166, 3.243], [13.226, 3.743, 5.073]]}}, "run_times": ["melt and quench on a learned NEP in LAMMPS, and an anneal on PET-MAD-S 1.6, 6 runs (100 atoms): 1,103 to 1,231 s each on 4 vCPUs (AMD EPYC).", "r²SCAN+rVV10 relaxation in VASP, 6 runs (100 atoms): 849 to 1,474 s each on 16 vCPUs (AMD EPYC).", "r²SCAN response to a field in VASP, 3 runs (100 atoms): 800 to 1,386 s each on 16 vCPUs (AMD EPYC, Intel Xeon).", "r²SCAN+rVV10 force constants in VASP, 3 runs (100 atoms): 394 to 613 s each on 16 vCPUs (AMD EPYC, Intel Xeon).", "r²SCAN+rVV10 elastic constants in VASP, 6 runs (100 atoms): 639 to 1,072 s each on 16 vCPUs (AMD EPYC, Intel Xeon).", "HSE06 levels in VASP, 4 runs (100 atoms): 125 to 227 s each on 16 vCPUs (AMD EPYC, Intel Xeon).", "r²SCAN optical spectrum in VASP, 4 runs (100 atoms): 391 to 460 s each on 16 vCPUs (AMD EPYC, Intel Xeon).", "r²SCAN response to a field in VASP, with no result: 102 s on 16 vCPUs (AMD EPYC)."]}